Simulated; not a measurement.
{"formula": "MgVO3", "space_group": "Cmcm", "property": "effective masses", "method": {"name": "r²SCAN+U without spin–orbit coupling or phonons, as the bare bands' conductivity masses, averaged over each edge's carriers at 300 K", "program": "The DFT code and BoltzTraP2 26.3.1"}, "notes": ["A carrier's mass is the harmonic mean over directions.", "The distance to the next band is the least at one k-point, among the states within 0.1 eV of the edge.", "The moments are held in their order, which a real crystal may have lost at 300 K. Another order, even of nearly the same energy, can halve or double a heavy mass.", "Values are capped at 50 mₑ. A heavier mass is only rough, and the interpolation's noise can make it far too light.", "These masses can depend strongly on the U, and with the same U two codes differed by a quarter in one of our tests. Real carriers in such a crystal may hop as small polarons, which are left out.", "The remaining notes are on the crystal's structure and ground state.", "r²SCAN+U can choose the wrong magnetic order, or give one to a crystal that really has none.", "A U can give moments to a compound with one d electron that really has none, as it does the metal SrVO₃, and VO₂, whose ions really pair."], "caution": "Some of these results are doubtful; see the notes after them.", "structure": {"cell": {"a": 5.258, "b": 10.106, "c": 5.228}, "sites": [["Mg", "4c", 0, 0.0744, 0.25], ["V", "4c", 0, 0.4294, 0.25], ["O", "4c", 0, 0.2662, 0.25], ["O", "8e", 0.2623, 0, 0]], "relaxed_in": "r²SCAN+U (U = 1 eV on V)", "starting_structure": "a calculated one from the Materials Project"}, "values": {"electron_mass_mₑ": 4.6, "electron_masses_by_direction_mₑ": {"along c": 1.7, "along a": 32, "along b": 39}, "electron_density_of_states_mass_mₑ": 8.1, "effective_density_of_conduction_states_at_300_K_per_cm3": 5.8e+20, "distance_to_the_next_conduction_band_of_its_spin_eV": 0.1, "hole_mass_mₑ": "over 50", "hole_masses_by_direction_mₑ": {"along c": 19, "along a": "over 50", "along b": "over 50"}, "hole_density_of_states_mass_mₑ": 36, "effective_density_of_valence_states_at_300_K_per_cm3": 5.3e+21, "distance_to_the_next_valence_band_of_its_spin_eV": 0.0}, "ground_state": {"method": "r²SCAN+U", "program": "dft", "energy_above_hull_meV_per_atom": 0, "magnetic_order": "antiferromagnetic", "kind_of_order_is_decided_in_this_method": false}, "notes_on_the_results": {"notes": ["Holes: 18.8 mₑ along c, 250 along a and over 2400 along b, with a harmonic mean of 52. Their density-of-states mass, with all bands and valleys, is 35.7 mₑ. At the edge's own wavevector, the next band of its spin lies 0.12 eV lower. Among the states within 0.1 eV of the edge, that vertical distance falls to zero.", "HSE06 puts a band edge in another valley, so the masses may differ from these.", "The magnetic cell is twice as large as the crystal's primitive cell. That folds the bands, so the next band can be the same one, brought from another wavevector.", "The interpolation failed our checks on a uniform k-mesh of 192 points, so these masses are from one of 540, with any finer points near the band edges.", "The remaining notes are on the crystal's structure and ground state.", "The magnetic order is undecided, since the lowest states are too close to rank with confidence.", "The gap depends on the order: in r²SCAN+U and on the same k-points, another state, with a net moment of 1.0 μB per formula unit, has a gap that is 0.14 eV narrower."], "on_the_method": {"known_error": "We have no test on magnets or on bands as narrow as its electrons' and holes', whose masses depend strongly on the functional and the U, and whose real carriers often hop as small polarons."}}, "run_times": {"this_property": ["r²SCAN+U single point with band energies, 14 runs (20 atoms, 144 k-points, spin-polarised): from 10 s (bands at 2 k-points) to 73 s (bands at 369 k-points) on 16 vCPUs, summing to 9.1 min.", "BoltzTraP2, band interpolation and Boltzmann transport, 2 runs (20 atoms, 14 bands): 8 s (552 irreducible k-points) and 28 s (1,638 irreducible k-points) on 4 vCPUs (AMD EPYC).", "Together these used 2.5 vCPU-hours."]}}